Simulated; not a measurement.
{"formula": "Ti6PdPt", "space_group": "Pm-3", "property": "relaxed structure and formation energy", "method": {"name": "r²SCAN", "program": "dft", "known_error": "On alloys and other crystals with few anions or none in our tests, it missed measured formation enthalpies by 0.05 eV per atom and volumes by 1.5% on average. Its competing phases and elements may have used one too. Put on one zero, their energies agreed within 0.13 meV per atom in nine of ten, but about one magnetic run in fifty ended in another state."}, "notes": ["A learned potential took the relaxation's first steps, and DFT finished it. No distortion of lower symmetry was looked for, except any that an order of spins or orbitals brings, so the crystal may be unstable against one.", "The values with spin–orbit coupling rest on a further run, with no atom moved and the spins started along c. All the others leave it out.", "The hull is built from a list of measured and predicted phases of these elements, in the same method. Most of those were relaxed by a learned potential and then loosely by DFT, which in a few left the potential's cell as it was.", "In our tests the cohesive energies of 22 transition metals missed by 0.4 eV per atom on average, and a compound carries its elements' errors in proportion.", "The states at the Fermi level are averaged over about 0.1 eV.", "The formation energy is relative to ω-Ti (lower in r²SCAN than its usual form), fcc Pd (ferromagnetic in r²SCAN, unlike the real metal; the moments lower that metal by about 10 meV per Pd atom) and fcc Pt.", "Our list of phases has no other structure of this formula, so none was compared."], "caution": "Some of these results are doubtful; see the notes after them.", "structure": {"cell": {"a": 5.044}, "sites": [["Ti", "6f", 0.2507, 0, 0.5], ["Pd", "1a", 0, 0, 0], ["Pt", "1b", 0.5, 0.5, 0.5]], "relaxed_in": "r²SCAN", "before_relaxation": {"source": "a calculated one from the Open Quantum Materials Database", "space_group": "Pm-3", "cell": {"a": 5.029}, "sites": [["Ti", "6f", 0.2506, 0, 0.5], ["Pd", "1a", 0, 0, 0], ["Pt", "1b", 0.5, 0.5, 0.5]]}}, "values": {"formation_energy_eV_per_atom": -0.516, "energy_above_hull_meV_per_atom": 2, "cohesive_energy_eV_per_atom": 5.25, "band_gap_eV": 0.0, "states_at_fermi_level_per_eV_per_atom": 0.79, "unenhanced_sommerfeld_coefficient_mJ_per_K2_per_mol_of_atoms": 1.86, "density_g_per_cm3": 7.62, "volume_Å3_per_atom": 16.04, "magnetic_order": "ferrimagnetic", "kind_of_order_is_decided_in_this_method": false, "net_moment_μB_per_formula_unit": 1.0, "formation_energy_with_spin_orbit_eV_per_atom": -0.52, "band_gap_with_spin_orbit_eV": 0.0, "states_at_fermi_level_with_spin_orbit_per_eV_per_atom": 0.8, "dimensions_of_bonding": 3, "is_polar": false, "nearest_neighbours_Å": {"Ti–Ti": 2.51, "Ti–Pd": 2.82, "Ti–Pt": 2.82}, "neighbours": {"Ti": "10 Ti (1 at 2.51, 1 at 2.53 and 8 at 3.09 Å), 2 Pt at 2.82 Å and 2 Pd at 2.82 Å", "Pd": "12 Ti at 2.82 Å [icosahedron]", "Pt": "12 Ti at 2.82 Å [icosahedron]"}, "lowest_mixture_of_other_formulas": [{"formula": "Ti3Pd", "space_group": "Pm-3n", "share_of_atoms": 0.5, "formation_energy_eV_per_atom": -0.342, "structure_is_from": "the Materials Project"}, {"formula": "Ti3Pt", "space_group": "Pm-3n", "share_of_atoms": 0.5, "formation_energy_eV_per_atom": -0.694, "structure_is_from": "the Materials Project"}], "energy_above_that_mixture_meV_per_atom": 2}, "notes_on_the_results": {"notes": ["The relaxed crystal is itself among the listed phases, one from OQMD.", "The magnetic order is undecided, since the lowest states are too close to rank with confidence. DFT often gives a metal weak moments that the real one lacks, so this one's may not be real."]}, "run_times": {"relaxation_and_ground_state": ["The learned potential PET-MAD, first guess at the structure, which DFT may not use (8 atoms): 13 s on 4 vCPUs (AMD EPYC).", "r²SCAN single point, 9 runs (8 atoms): from 7 s (432 k-points, light settings) to 40 s (432 k-points, spin-polarised, light settings) on 4 vCPUs (AMD EPYC), summing to 2.8 min.", "r²SCAN single point, 6 runs (spin-polarised): from 14 s (8 atoms, 432 k-points, light settings) to 25 s (16 atoms, 7×7×7 k-mesh) on 16 vCPUs (AMD EPYC), summing to 1.7 min.", "r²SCAN relaxation, 6 runs (spin-polarised): from 14 s (8 atoms, 686 k-points, 4 steps) to 31 s (16 atoms, 6×6×6 k-mesh, 5 steps) on 16 vCPUs (AMD EPYC), summing to 2.2 min.", "r²SCAN single point with band energies (8 atoms, 686 k-points, bands at 280 k-points, spin-polarised): 26 s on 16 vCPUs (AMD EPYC).", "r²SCAN single point with density of states (8 atoms, 128 k-points, 1,024-point k-mesh for the density of states, spin-polarised): 16 s on 16 vCPUs (AMD EPYC).", "r²SCAN+SOC single point with density of states (8 atoms, 128 k-points, 1,024-point k-mesh for the density of states): 85 s on 16 vCPUs (AMD EPYC).", "Together these used 1.8 vCPU-hours."]}}